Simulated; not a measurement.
{"formula": "Fe2MnSi", "space_group": "P4/mmm", "property": "optical response and colour of a metal", "method": {"name": "r²SCAN", "program": "dft", "known_error": "In our tests on 21 metals, its reflectance near 633 nm missed the measured one by 4 percentage points in the median, but by 19 to 28 in copper, TiN and AuAl₂, and in an earlier test by 38 in VN."}, "notes": ["The spectrum is that of independent particles, without local fields or spin–orbit coupling. The free electrons' damping isn't calculated, but taken as 0.1 eV. The transitions between bands are smeared by 0.1 eV, and their lifetimes, which would smooth peaks and dips, are left out.", "A reflectance is a flat surface's at normal incidence, and the colour is that of its mirror reflection in daylight. They and ε are means over polarisations. The film is free-standing and has that mean ε, and the sunlight is AM1.5G. The sphere is far smaller than the wavelength, and a value for a range is a mean over photon energy.", "These are the figures of the magnetic order that is given, and can change much with that order. The plasma energy and colour can be far off if the moments are false.", "The lowest plasmon is taken as the first energy at which ε₁ rises through zero with an ε₂ under 2, or under 5 if that zero is sharp. The strongest peak of energy loss can lie far higher. Over 8 eV ε₁ often grazes zero, so the plasmon can be many eV wide, and another zero could have counted. Its energy hasn't been tested against measurement.", "The remaining notes are on the crystal's structure and ground state.", "r²SCAN puts the magnetic metals Cr, Fe and Co too low in energy beside many of their compounds, so one that has been made can seem unstable, most of all where that element is among its competing phases.", "r²SCAN can give a metal moments that are too large, or that the real one lacks, and can choose the wrong order."], "values": {"unscreened_plasma_energy_of_free_electrons_eV": 2.93, "least_unscreened_plasma_energy_over_polarisations_eV": 2.85, "polarisation_of_plasmon_and_onset": "none, as they are those of the mean ε", "lowest_plasmon_eV": 19.91, "interband_onset_eV": null, "reflectance_percent": {"450 nm": 57, "550 nm": 59, "633 nm": 61, "650 nm": 62}, "permittivity_at_633_nm": {"ε1": -3.6, "ε2": 27}, "interband_ε2": {"0.5 eV": 31, "0.75 eV": 43, "1 eV": 56, "1.25 eV": 51, "1.5 eV": 39, "2 eV": 26, "3 eV": 14, "5 eV": 8.3}, "plasmonic_quality_−ε1/ε2_at_633_nm": 0.14, "colour_CIELAB": {"L*": 81, "a*": 1, "b*": 3, "C*": 3}, "sunlight_absorbed_by_an_opaque_piece_percent": 39, "daylight_through_a_10_nm_film_percent": 19, "width_of_hyperbolic_range_eV": 0.0, "absorption_of_a_small_sphere_in_water_um2_per_um3": {"400 to 700 nm": 14, "700 to 1350 nm": 3.3}, "mean_interband_ε2_from_800_to_2500_nm": 46}, "structure": {"cell": {"a": 3.536, "c": 3.724}, "sites": [["Fe", "2e", 0, 0.5, 0.5], ["Mn", "1a", 0, 0, 0], ["Si", "1c", 0.5, 0.5, 0]], "relaxed_in": "r²SCAN", "starting_structure": "a calculated one from the Alexandria database"}, "ground_state": {"method": "r²SCAN", "program": "dft", "energy_above_hull_meV_per_atom": 41, "magnetic_order": "ferromagnetic"}, "notes_on_the_results": {"notes": ["The free electrons' plasma energy is 2.93 eV (3.0 across c and 2.8 along c). The mean ε₁ first rises through zero at 0.38 eV, but with an ε₂ of 44 that is too damped to count as a plasmon. The lowest zero that is sharp, or has little loss, is the plasmon at 19.91 eV.", "Up to 8 eV, the mean ε₂ of the transitions between bands has a local peak of 56 at 1.0 eV. It is already over 1 at 0.3 eV, the lowest energy that is looked at, so no onset is given. A clear window, in which it stays under 1 just above the plasmon, is looked for only where the plasmon lies under 5 eV.", "At 633 nm, by axis, ε is −7.5 + 26i across c and 4.1 + 28i along c. Depending on the polarisation, it reflects 64% across c and 57% along c, a contrast of 7 points.", "The absorption of a small sphere of it in water has no strong, clear peak between 0.5 and 5 eV, but rises to 55 μm² per μm³ by 5 eV. The sphere's plasmon needs ε₁ near −3.5 and a small ε₂.", "From 1.32 eV to 2.26 eV, ε₁ is negative for one polarisation and positive for another, and that is the widest of several such stretches. But to count as hyperbolic it has to be larger in size than ε₂ in both, and no such range is 0.05 eV wide. Within that stretch it comes nearest at 1.76 eV, where ε is −7.8 + 34i across c and 6.1 + 28i along c."]}, "run_times": {"this_property": ["r²SCAN single point with independent-particle optics (4 atoms, 4,394 k-points, 62 bands, k·p interpolation between the k-points, spin-polarised): 2.4 min on 4 vCPUs (AMD EPYC)."]}}